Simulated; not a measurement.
{"formula": "Y0.5La0.5CoO3", "space_group": "Pnma", "property": "random alloy", "of": {"alloy": "Y1-xLaxCoO3", "x": 0.5}, "method": {"name": "r²SCAN+U (U = 2.3 eV on Co) on a special quasirandom cell of 80 atoms, at 0 K and without the entropy of mixing; the gap is HSE06's without spin–orbit coupling, from that cell's highest filled level to its lowest empty one", "program": "The DFT code, and icet 4.0 for the arrangement", "known_error": "In our tests on 44 magnetic insulators of 3d metals, HSE06 missed the measured gap, mostly an edge of absorption, by 0.7 eV on average, and was usually too wide."}, "notes": ["The gap is that of one small arrangement, whose outermost levels may lie on a few atoms, so it can differ in a larger cell.", "r²SCAN+U can choose the wrong magnetic order for an end member, or give one to a crystal that really has none.", "The distances are means over each shared site's 8 nearest atoms.", "The formation energy is relative to double hcp La, hcp Y (ferromagnetic in r²SCAN, unlike the real metal; the moments lower that metal by about 40 meV per Y atom), Co's fitted energy and O₂'s fitted energy."], "caution": "Some of these results are doubtful; see the notes after them.", "structure": {"cell": {"a": 5.601, "b": 7.642, "c": 5.397}, "sites": [[{"Y": 0.5, "La": 0.5}, "4c", 0.0565, 0.25, 0.4859], ["Co", "4a", 0, 0, 0], ["O", "4c", 0.4752, 0.25, 0.5896], ["O", "8d", 0.2023, 0.547, 0.7047]], "relaxed_in": "r²SCAN+U", "starting_structure": "one between the relaxed YCoO3 and LaCoO3, both begun in the structure of YCoO3, which is a calculated one from the Materials Project"}, "values": {"band_gap_eV": 2.76, "mixing_energy_meV_per_atom": 28.3, "interaction_parameter_eV_per_shared_site": 0.566, "formation_energy_eV_per_atom": -2.537, "net_spin_moment_μB_per_atom": 0.0, "mean_sizes_of_spin_moments_in_atomic_spheres_μB": {"Co": 2.9, "O": 0.06}, "density_g_per_cm3": 6.35, "volume_Å3_per_atom": 11.55, "volume_above_vegards_law_percent": 4.3, "mean_nearest_neighbour_distances_Å": {"Y–O": 2.44, "La–O": 2.55}}, "ground_state": {"method": "r²SCAN+U", "program": "dft", "energy_above_hull_meV_per_atom": 34}, "notes_on_the_results": {"notes": ["Those differ slightly, which adds to the error of any difference between the runs, and can by itself fail a check.", "LaCoO3 keeps this space group, but differs much from YCoO3 in its atoms' places or its cell's shape, and the mixing energy and Vegard's law are taken from that form.", "Among measured and predicted phases the hull is of LaCoO3 (R-3c), Co3O4 (Fd-3m), Y2O3 (Ia-3) and Y2O2(O2) (C2/m), and lies 6 meV per atom below those end members.", "The cell's spins were started in the antiferromagnetic order that was found for LaCoO3, with its ions' orbitals filled as in the end members. No other start was tried, so a lower state may exist, and a real alloy's spins may be disordered. The mixing energy is taken from each end member's own lowest state, which for YCoO3 has no moments.", "The structure is the supercell's average, in YCoO3's symmetry, and the atoms lie up to 0.18 Å from its sites. A learned potential took the relaxation's first steps, and DFT finished it.", "Another structure of this formula, one built by analogy with a form of LaNdCo₂O₆, in space group Pmc2_1, lies 15 meV per atom below the crystal. That structure has a formation energy of −2.552 eV per atom and 10.8 Å³ per atom, and is listed with 20 atoms in its primitive cell. On its own mesh of k-points, that structure's gap is 1.8 eV in r²SCAN+U (a full calculation may find another magnetic order, and a gap that differs by about 1 eV)."]}, "run_times": {"this_property": ["r²SCAN+U single point, 12 runs (20 atoms): from 6 s (36 k-points, light settings) to 28 s (36 k-points, spin-polarised) on 4 vCPUs (AMD EPYC), summing to 4.0 min.", "r²SCAN+U single point, 6 runs (spin-polarised): from 10 s (20 atoms, 90 k-points, light settings) to 26 s (20 atoms, 180 k-points) on 16 vCPUs (AMD EPYC), summing to 1.9 min.", "r²SCAN+U search for the lowest filling of the orbitals, 9 runs (20 atoms, spin-polarised, light settings): from 2.4 min to 20 min (both of those: 18 k-points) on 4 vCPUs (AMD EPYC), summing to 69 min.", "r²SCAN+U relaxation, 4 runs (20 atoms): from 15 s (200 k-points, 5 steps) to 69 s (90 k-points, spin-polarised, 14 steps) on 16 vCPUs, summing to 2.3 min.", "r²SCAN+U single point with band energies, 2 runs (20 atoms, 200 k-points): 10 s (bands at 41 k-points) and 11 s (bands at 81 k-points) on 16 vCPUs (AMD EPYC).", "r²SCAN+U single point with band energies (20 atoms, 200 k-points, bands at 7 k-points): 15 s on 4 vCPUs (AMD EPYC).", "The learned potential PET-OMat, first guess at the structure, which DFT may not use (20 atoms): 9 s on 4 vCPUs (AMD EPYC).", "r²SCAN+U single point, 26 runs (20 atoms): from 8 s (36 k-points, light settings) to 38 s (36 k-points, spin-polarised) on 4 vCPUs, summing to 10 min.", "r²SCAN+U single point, 13 runs (spin-polarised): from 11 s (20 atoms, 72 k-points, light settings) to 22 min (80 atoms, 48 k-points) on 16 vCPUs (AMD EPYC), summing to 27 min.", "r²SCAN+U relaxation, 14 runs: from 14 s (20 atoms, 36 k-points, spin-polarised, 6 steps) to 12 min (80 atoms, 3×3×3 k-mesh, spin-polarised, 7 steps) on 16 vCPUs (AMD EPYC), summing to 22 min.", "r²SCAN+U single point (20 atoms, 36 k-points, spin-polarised): 3.4 min on 4 vCPUs (AMD EPYC).", "r²SCAN+U single point with band energies, 4 runs (spin-polarised): from 30 s (20 atoms, 150 k-points, bands at 61 k-points) to 24 min (80 atoms, 48 k-points, bands at 36 k-points) on 16 vCPUs (AMD EPYC), summing to 45 min.", "The learned potential PET-OMat, relaxations of the shaken end members, with the choice of their supercell (80 atoms): 65 s on 4 vCPUs (AMD EPYC).", "icet and the learned potential PET-OMat, search for a special quasirandom structure, and its relaxation to start DFT from (80 atoms): 68 s on 4 vCPUs (AMD EPYC).", "r²SCAN+U relaxation, unconverged (80 atoms, 3×3×3 k-mesh, spin-polarised, 7 steps): 24 min on 16 vCPUs (AMD EPYC).", "HSE06 single point with band energies, 2 runs (80 atoms, 8 k-points, bands at 1 k-point, spin-polarised): 4.5 to 8.4 min each on 32 vCPUs (AMD EPYC).", "PBEsol+U single point, 2 runs (80 atoms, 4 k-points, spin-polarised): 24 to 35 s each on 16 vCPUs (AMD EPYC).", "PBEsol+U search for the lowest filling of the orbitals (80 atoms, 4 k-points, spin-polarised, light settings): 27 min on 16 vCPUs (AMD EPYC).", "Together these used 53 vCPU-hours.", "Its runs, timed or not, include those on its pure end members."]}}